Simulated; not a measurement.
{"material": "amorphous SiO₂/largely crystalline HfO₂ with an oxide layer of 50% Dy and 50% V", "family": "dipole layers between amorphous silica and largely crystalline hafnia", "design": {"dopant": "Dy", "codopant": "V", "share": 50}, "added_cations_1e14_per_cm2": {"Dy": 3.63, "V": 3.63}, "method": "Learned potentials made this structure. NEP89 quenched the two films, and PET-MAD relaxed them, and then, with every mass set to 25 u, melted the middle of the stack at 5000 K, held it at 3200 K for 4.5 ps, cooled it to 1400 K in 9 ps and then to 100 K, and relaxed it. r²SCAN in our DFT code at 500 eV (PAW, Γ point, dipole correction) then relaxed it for up to 12 steps, towards 0.12 eV/Å. Atoms tagged 0 stayed where the potentials put them, and those tagged 2 moved as one body. The undoped stacks' and crystalline oxides' values were calculated beforehand in our DFT code, with the same PAW files. A threshold shift is the vacuum step of a blank, which is the same stack with a layer of HfO₂, less this stack's. The learned potential is poor for open 4f shells, so it melted Y in place of Dy, and only the DFT relaxation tells the two apart. There Dy is trivalent, with its 4f electrons held in the core, so their levels are left out of the gap.", "check_against_measurements": "This method missed its check: for six elements, differences between mean shifts were 0.32 V off, where 0.25 was allowed and predicting no change gives 0.44. That supports a large change's direction, and not its size. The other quantities are unchecked. Measured with Dy alone, in other stacks: about −0.25 V from a 1 nm cap, of which an unknown share reached the interface (Van Elshocht et al., Journal of Vacuum Science and Technology B 27, 209, 2009). No measured shift was compared for V.", "limits": "There is no silicon channel, gate metal or fixed charge, and the layer was put at the interface by hand. The potentials have no explicit long-range electrostatics. PET-MAD's energies favour large dipoles more than r²SCAN's do, so it probably exaggerates differences between layers. The slab's free faces can set its gap. The melt's height is fixed by an assumed volume for each oxide, which the added thickness mostly repeats.", "note": "This is one small glass. Its step scatters from glass to glass by 0.6 to 1.2 V, depending on the layer, so only the mean of many is a prediction. A state's shares are as our DFT code divides it among the atoms, and another division would give other shares.", "caution": "Some of these results are doubtful; see the notes after them.", "zero_of_the_shifts": "The blank only adds HfO₂ to HfO₂, which should shift nothing, yet its vacuum step lies 0.26 ± 0.05 V from that of the stack with no layer, for an unknown cause. So the zero of these shifts is unsure by about that much, and those from the blank were mostly more negative than the measured ones.", "threshold_shift_of_all_cells_V": {"mean": -0.297, "standard_error": 0.083, "cells": 126, "mean_from_the_stack_with_no_layer": -0.037}, "r2SCAN": {"vacuum_step_hafnia_less_silica_eV": -1.038, "slab_gap_eV": 2.591, "highest_filled_state_shares": {"Si": 0.03, "O": 0.95, "Hf": 0.0, "Dy": 0.01, "V": 0.01}, "lowest_empty_state_shares": {"Si": 0.01, "O": 0.27, "Hf": 0.03, "Dy": 0.0, "V": 0.7}, "threshold_shift_V": -0.381, "largest_force_left_eV_per_angstrom": 0.2, "dopants": {"Dy": {"effective_coordination_number": 5.42, "oxygen_bond_angstrom": 2.234, "share_of_its_oxygens_on_Si": 0.42, "share_of_its_oxygens_on_Hf": 0.53}, "V": {"effective_coordination_number": 3.75, "oxygen_bond_angstrom": 1.707, "share_of_its_oxygens_on_Si": 0.25, "share_of_its_oxygens_on_Hf": 0.5}}, "Si_O_Si_bridges": 42, "oxygens_on_one_Si": 11, "O_O_bonds": 0}, "structure_from_the_learned_potentials": {"cell_angstrom": [10.5, 10.5, 30.0], "elements": "Si O O Si Si Si Si O O Si Si O Si O O O O O O Si O O Si O O O O Si O Si O Si O O O O O O Si O O O Si O Si O Si Si O Si O Si Si O O Si O O O O O O O Si O Si O O O O O O O O O Hf Hf Hf O O O Hf O Hf O Hf O Hf Hf Hf O O O Hf O O Hf Hf O O Hf Hf O O O Hf O O Hf O O Hf O O O O O Hf Hf O O Hf O O Hf O O Hf Hf O O O O O O O O O O O Hf O O O O Dy O O V V O V O O V O O O Dy Dy O O O Dy O O O O", "tags": "000110000011010101110110011001011111011101001111100011011110010010101010121212222212222122112112112121211122111211212122112212222111211211211122111111111111111111111111", "positions_angstrom": [[0.76, 0.581, 6.022], [4.452, 4.374, 8.188], [8.65, 3.185, 6.911], [0.877, 0.992, 15.628], [9.177, 5.835, 9.944], [4.683, 7.5, 6.721], [5.706, 1.906, 6.114], [0.191, 9.733, 6.728], [2.17, 0.05, 5.369], [8.631, 1.666, 6.322], [5.574, 7.035, 11.785], [4.533, 7.383, 10.584], [9.533, 9.768, 7.871], [1.138, 4.377, 12.467], [4.379, 6.017, 6.108], [9.287, 5.396, 11.489], [1.183, 1.844, 6.947], [1.402, 1.262, 10.515], [6.298, 5.6, 11.465], [8.008, 1.676, 12.028], [5.341, 3.475, 5.849], [5.742, 9.974, 9.324], [6.459, 4.363, 12.537], [3.704, 10.429, 7.624], [3.813, 7.754, 8.077], [3.372, 3.993, 15.4], [10.239, 7.109, 9.822], [9.352, 4.511, 7.514], [2.787, 3.875, 6.211], [0.094, 5.551, 12.514], [4.206, 8.718, 5.731], [8.569, 5.341, 14.779], [10.199, 10.148, 9.261], [7.26, 5.016, 13.836], [7.312, 3.135, 11.839], [9.364, 1.286, 11.217], [7.197, 1.58, 5.571], [6.578, 8.411, 11.481], [3.24, 4.258, 9.343], [5.374, 4.664, 16.964], [8.646, 0.603, 7.564], [3.355, 3.426, 10.736], [1.56, 3.396, 7.158], [2.054, 3.38, 8.703], [3.305, 7.292, 9.56], [7.787, 1.013, 16.309], [0.697, 7.948, 10.887], [2.895, 1.807, 10.934], [2.094, 8.223, 10.075], [7.62, 7.162, 7.87], [9.89, 1.242, 5.328], [4.726, 0.668, 8.654], [6.357, 9.786, 10.774], [3.182, 1.477, 12.435], [8.622, 8.436, 7.867], [0.086, 0.334, 10.678], [7.736, 6.575, 9.431], [3.978, 1.165, 9.921], [5.036, 4.037, 13.218], [9.582, 4.357, 9.111], [0.354, 4.46, 6.879], [0.263, 9.422, 11.493], [4.675, 0.869, 5.394], [4.265, 4.461, 6.563], [8.192, 1.426, 13.585], [3.661, 10.243, 5.999], [2.763, 5.771, 9.58], [8.454, 5.859, 7.286], [0.825, 6.98, 12.163], [5.608, 1.663, 7.731], [5.05, 7.052, 13.263], [6.298, 7.531, 6.983], [10.087, 8.652, 20.969], [6.58, 1.564, 24.669], [0.112, 6.802, 19.34], [5.142, 1.563, 23.144], [6.2, 1.566, 19.524], [10.397, 5.058, 23.139], [6.254, 10.312, 22.857], [9.024, 5.057, 24.608], [3.728, 6.818, 22.664], [10.392, 1.563, 23.141], [4.876, 3.159, 19.076], [5.139, 8.564, 23.149], [3.726, 10.316, 22.661], [7.727, 10.312, 24.241], [8.986, 3.303, 22.656], [3.833, 3.404, 17.169], [7.73, 6.811, 24.242], [7.73, 3.308, 24.239], [2.363, 8.468, 20.282], [9.89, 5.711, 13.965], [3.768, 8.568, 24.621], [3.667, 6.761, 20.482], [6.781, 8.345, 17.355], [8.98, 6.813, 22.657], [8.739, 10.307, 20.562], [6.056, 8.79, 19.2], [1.328, 8.563, 24.669], [10.181, 4.964, 20.986], [2.477, 6.813, 24.246], [8.767, 3.337, 20.584], [6.263, 3.311, 22.848], [10.149, 1.622, 20.963], [2.314, 3.298, 18.708], [3.518, 3.327, 20.59], [1.013, 3.311, 22.848], [6.585, 5.059, 24.669], [0.9, 1.62, 19.21], [1.564, 8.193, 17.282], [2.812, 6.129, 18.598], [2.479, 3.311, 24.243], [0.488, 1.63, 17.117], [9.486, 8.421, 17.607], [1.006, 6.813, 22.855], [4.815, 8.644, 21.018], [1.004, 10.314, 22.855], [0.999, 4.994, 19.22], [2.475, 10.314, 24.245], [9.02, 8.563, 24.612], [4.853, 5.028, 20.969], [3.417, 10.259, 20.566], [3.77, 1.563, 24.618], [3.735, 3.309, 22.66], [8.911, 6.734, 20.515], [6.255, 6.814, 22.858], [1.333, 5.06, 24.669], [10.391, 8.564, 23.141], [5.146, 5.06, 23.145], [4.859, 1.572, 21.075], [7.692, 5.07, 20.693], [7.34, 10.474, 19.064], [8.976, 10.314, 22.655], [7.621, 8.389, 20.438], [2.344, 1.562, 20.673], [6.58, 8.562, 24.672], [2.344, 5.029, 20.748], [7.595, 1.608, 20.973], [1.328, 1.566, 24.67], [10.148, 10.481, 19.106], [0.691, 8.736, 19.017], [10.174, 3.343, 18.998], [3.774, 5.062, 24.614], [9.02, 1.558, 24.614], [0.929, 5.41, 17.094], [8.948, 2.643, 17.119], [3.192, 6.624, 15.738], [7.654, 9.375, 14.624], [3.346, 10.456, 17.145], [2.145, 6.617, 17.014], [2.207, 10.466, 18.67], [8.404, 0.244, 14.924], [2.192, 0.01, 15.86], [10.149, 0.011, 15.186], [8.203, 7.47, 17.178], [4.802, 10.451, 19.12], [8.75, 4.149, 15.796], [4.225, 1.469, 16.926], [2.634, 3.257, 13.497], [6.222, 5.033, 18.997], [4.247, 9.167, 16.926], [7.525, 3.039, 18.84], [6.888, 0.599, 11.414], [4.981, 5.574, 14.897], [1.172, 2.143, 14.61], [8.096, 6.316, 18.492], [8.085, 6.659, 15.624], [5.186, 6.964, 19.159]]}, "structure_after_r2SCAN": {"cell_angstrom": [10.5, 10.5, 30.0], "elements": "Si O O Si Si Si Si O O Si Si O Si O O O O O O Si O O Si O O O O Si O Si O Si O O O O O O Si O O O Si O Si O Si Si O Si O Si Si O O Si O O O O O O O Si O Si O O O O O O O O O Hf Hf Hf O O O Hf O Hf O Hf O Hf Hf Hf O O O Hf O O Hf Hf O O Hf Hf O O O Hf O O Hf O O Hf O O O O O Hf Hf O O Hf O O Hf O O Hf Hf O O O O O O O O O O O Hf O O O O Dy O O V V O V O O V O O O Dy Dy O O O Dy O O O O", "tags": "000110000011010101110110011001011111011101001111100011011110010010101010121212222212222122112112112121211122111211212122112212222111211211211122111111111111111111111111", "positions_angstrom": [[0.76, 0.581, 6.022], [4.452, 4.374, 8.188], [8.65, 3.185, 6.911], [1.205, 1.242, 15.888], [9.235, 5.843, 9.956], [4.683, 7.5, 6.721], [5.706, 1.906, 6.114], [0.191, 9.733, 6.728], [2.17, 0.05, 5.369], [8.631, 1.666, 6.322], [5.665, 6.974, 11.784], [4.619, 7.197, 10.552], [9.533, 9.768, 7.871], [1.194, 4.45, 12.685], [4.379, 6.017, 6.108], [9.4, 5.402, 11.499], [1.183, 1.844, 6.947], [1.45, 1.259, 10.542], [6.475, 5.556, 11.565], [8.09, 1.551, 12.17], [5.341, 3.475, 5.849], [5.735, 9.98, 9.336], [6.608, 4.36, 12.697], [3.704, 10.429, 7.624], [3.813, 7.754, 8.077], [3.62, 4.168, 15.536], [10.301, 7.118, 9.816], [9.352, 4.511, 7.514], [2.787, 3.875, 6.211], [0.154, 5.626, 12.58], [4.206, 8.718, 5.731], [8.712, 5.415, 14.888], [10.191, 10.18, 9.264], [7.361, 5.067, 14.0], [7.462, 3.056, 12.148], [9.438, 1.27, 11.306], [7.197, 1.58, 5.571], [6.596, 8.401, 11.455], [3.234, 4.27, 9.332], [5.586, 4.901, 17.125], [8.646, 0.603, 7.564], [3.371, 3.471, 10.738], [1.56, 3.396, 7.158], [2.054, 3.38, 8.703], [3.353, 7.259, 9.563], [8.193, 1.135, 16.464], [0.775, 7.951, 10.874], [2.926, 1.849, 10.966], [2.19, 8.237, 10.101], [7.62, 7.162, 7.87], [9.89, 1.242, 5.328], [4.726, 0.668, 8.654], [6.403, 9.785, 10.759], [3.229, 1.587, 12.477], [8.622, 8.436, 7.867], [0.131, 0.333, 10.687], [7.783, 6.581, 9.441], [3.992, 1.194, 9.925], [5.16, 4.085, 13.335], [9.582, 4.357, 9.111], [0.354, 4.46, 6.879], [0.32, 9.413, 11.475], [4.675, 0.869, 5.394], [4.265, 4.461, 6.563], [8.262, 0.988, 13.652], [3.661, 10.243, 5.999], [2.719, 5.775, 9.531], [8.454, 5.859, 7.286], [0.936, 6.995, 12.146], [5.608, 1.663, 7.731], [5.144, 7.059, 13.264], [6.298, 7.531, 6.983], [10.281, 8.948, 21.158], [6.772, 1.869, 24.868], [0.335, 7.091, 19.548], [5.334, 1.868, 23.342], [6.398, 1.888, 19.718], [10.589, 5.363, 23.338], [6.446, 10.616, 23.056], [9.217, 5.362, 24.806], [3.92, 7.123, 22.863], [10.584, 1.867, 23.339], [5.087, 3.487, 19.284], [5.331, 8.869, 23.348], [3.918, 10.621, 22.86], [7.919, 10.616, 24.44], [9.178, 3.607, 22.855], [4.049, 3.669, 17.346], [7.922, 7.115, 24.441], [7.922, 3.612, 24.438], [2.565, 8.751, 20.488], [9.881, 5.985, 13.962], [3.96, 8.873, 24.82], [3.88, 7.053, 20.691], [6.996, 8.587, 17.562], [9.172, 7.117, 22.856], [8.933, 10.596, 20.754], [6.253, 9.089, 19.372], [1.52, 8.868, 24.867], [10.382, 5.254, 21.171], [2.669, 7.117, 24.445], [8.971, 3.64, 20.77], [6.455, 3.616, 23.047], [10.347, 1.918, 21.154], [2.522, 3.571, 18.908], [3.724, 3.634, 20.789], [1.205, 3.615, 23.047], [6.778, 5.363, 24.868], [1.111, 1.902, 19.431], [1.847, 8.458, 17.504], [3.062, 6.384, 18.802], [2.671, 3.615, 24.442], [0.698, 1.889, 17.323], [9.728, 8.624, 17.751], [1.198, 7.117, 23.054], [5.022, 8.964, 21.211], [1.196, 10.618, 23.054], [1.206, 5.277, 19.416], [2.667, 10.618, 24.444], [9.212, 8.867, 24.811], [5.061, 5.332, 21.166], [3.606, 10.554, 20.786], [3.962, 1.868, 24.817], [3.927, 3.614, 22.859], [9.106, 7.032, 20.685], [6.447, 7.118, 23.057], [1.525, 5.365, 24.868], [10.583, 8.868, 23.34], [5.338, 5.365, 23.344], [5.064, 1.872, 21.27], [7.893, 5.364, 20.87], [7.521, 10.782, 19.262], [9.168, 10.618, 22.854], [7.822, 8.691, 20.616], [2.542, 1.867, 20.901], [6.772, 8.866, 24.87], [2.541, 5.324, 20.954], [7.79, 1.922, 21.159], [1.52, 1.871, 24.869], [10.346, 10.757, 19.301], [0.906, 9.014, 19.201], [10.384, 3.626, 19.177], [3.966, 5.366, 24.812], [9.212, 1.862, 24.813], [1.177, 5.685, 17.292], [9.168, 2.878, 17.297], [3.48, 6.835, 15.963], [8.314, 9.164, 15.354], [3.718, 10.743, 17.48], [2.409, 6.88, 17.22], [2.432, 10.761, 18.906], [8.788, 0.201, 15.193], [2.525, 0.314, 16.227], [10.536, 0.228, 15.36], [8.412, 7.737, 17.264], [4.969, 10.765, 19.311], [9.116, 4.118, 15.695], [4.588, 1.76, 17.191], [2.854, 3.416, 13.57], [6.434, 5.348, 19.165], [4.563, 9.411, 17.234], [7.739, 3.334, 18.998], [6.955, 0.592, 11.395], [5.169, 5.697, 15.018], [1.546, 2.352, 14.85], [8.318, 6.634, 18.664], [8.188, 6.564, 15.921], [5.398, 7.266, 19.374]]}, "notes_on_the_results": {"known_limit": "Where our DFT code holds a lanthanide's 4f shell in the core, it uses pslibrary's PAW files with an added f projector. That projector was set by agreement with VASP, so a repeat in VASP isn't wholly independent. "}, "run_times": ["melt and quench of 2 cells with the learned potential PET-MAD, 64 runs (168 atoms): 2,543 to 5,725 s each on 4 vCPUs (AMD EPYC, Intel Xeon).", "r²SCAN relaxation in our DFT code, 128 runs (168 atoms): 115 to 1,198 s each on 16 vCPUs (AMD EPYC, Intel Xeon).", "HSE06 single point in our DFT code, 4 runs (168 atoms): 693 to 1,513 s each on 16 vCPUs (AMD EPYC, Intel Xeon)."]}